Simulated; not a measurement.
{"formula": "BaZn2V2O8", "space_group": "P-3", "property": "surface energy and band edges", "of": {"face": "(0 0 0 1)", "termination": "O, with Zn at 1.50 Å beneath it as cut"}, "method": {"name": "r²SCAN on a slab, with HSE06 for the band edges that are marked so", "program": "dft", "known_error": "In our tests on ten faces, ionisation energies were on average 0.4 eV off in HSE06 and 0.8 in r²SCAN, and up to 1.1 and 1.7 too low (MgO), and seven faces' affinities 0.3 and 0.4 eV off on average, and up to 0.9 and 1.2; the surface energy is untested."}, "notes": ["The band edges are the crystal's own, and leave out the face's states in the gap.", "The cut breaks 7.5 Zn–O (1.89 Å) bonds per nm², for the two new faces together.", "The slab is bare and stoichiometric. A learned potential (PET-OMat) chose its cut and starting positions, from which r²SCAN relaxed it, with its middle held. A reconstruction may have been missed.", "The remaining notes are on the crystal's structure and ground state.", "In our tests on thirteen oxides of pentavalent V, the gap in r²SCAN was from 13% narrower than the measured one to 30% wider, and more often wider."], "structure": {"cell": {"a": 5.553, "c": 8.146}, "sites": [["Ba", "1a", 0, 0, 0], ["Zn", "2d", "1/3", "2/3", 0.2915], ["V", "2d", "1/3", "2/3", 0.7284], ["O", "2d", "1/3", "2/3", 0.524], ["O", "6g", 0.0187, 0.4066, 0.8026]], "relaxed_in": "r²SCAN", "starting_structure": "a calculated one, made by putting other elements into a structure from the Materials Project or the Crystallography Open Database and relaxing it with the learned potential PET-OMat", "slab": {"atoms": 39, "thickness_A": 24.4, "surface_cell": {"a": 5.55, "b": 5.55, "gamma": 120.0}}}, "values": {"surface_energy_J_per_m2": 0.76, "ionisation_energy_eV": 8.95, "electron_affinity_eV": 4.92, "ionisation_energy_hse06_eV": 9.72, "electron_affinity_hse06_eV": 4.4, "gap_at_face_eV": 3.71, "filled_surface_states_above_valence_top_eV": 0.32, "tensile_surface_stress_averaged_over_directions_N_per_m": -0.8, "outer_atoms_move_out_from_slab_middle_A": {"O": 0.0}}, "ground_state": {"method": "r²SCAN", "program": "dft", "energy_above_hull_meV_per_atom": 1, "magnetic_order": "none"}, "notes_on_the_results": {"notes": ["Another cut of this face gives 0.62 J/m²."]}, "run_times": {"this_property": ["The learned potential PET-OMat, first guess at the structure, which DFT may not use (13 atoms): 8 s on 4 vCPUs (AMD EPYC).", "The learned potential PET-OMat, screening and relaxations of candidate slabs, 3 runs (at most 128 atoms): from 98 s (1 face) to 12 min (13 faces) on 16 vCPUs (AMD EPYC), summing to 20 min.", "r²SCAN relaxation in a fixed cell, 8 runs (cell with vacuum): from 13 s (39 atoms, 6 k-points, 6 steps) to 2.4 min (130 atoms, 4 k-points, 8 steps) on 16 vCPUs, summing to 5.5 min.", "r²SCAN single point, 12 runs: from 5 s (39 atoms, 16 k-points, cell with vacuum) to 2.7 min (130 atoms, 6 k-points, cell with vacuum) on 16 vCPUs, summing to 7.4 min.", "r²SCAN single point, 4 runs: from 15 s (13 atoms, 48 k-points) to 26 s (13 atoms, 72 k-points) on 4 vCPUs (Intel Xeon), summing to 84 s.", "r²SCAN single point with band energies, 4 runs (cell with vacuum): from 35 s (39 atoms, 16 k-points, bands at 14 k-points) to 5.1 min (130 atoms, 6 k-points, bands at 17 k-points) on 16 vCPUs (Intel Xeon), summing to 8.8 min.", "r²SCAN single point with band energies, 2 runs (13 atoms, bands at 1 k-point): 6 s (24 k-points) and 6 s (36 k-points) on 4 vCPUs (Intel Xeon).", "HSE06 single point with band energies (13 atoms, 24 k-points, bands at 1 k-point): 12 s on 16 vCPUs (AMD EPYC).", "HSE06 single point, 4 runs (cell with vacuum): from 36 s (26 atoms, 9 k-points) to 4.0 min (78 atoms, 4 k-points) on 16 vCPUs, summing to 8.6 min.", "Together these used 14 vCPU-hours.", "These runs were for 4 cuts of its faces together."]}}